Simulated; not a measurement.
{"formula": "BaAg2SiSe3S", "space_group": "Cm", "property": "dielectric response", "method": {"name": "r²SCAN perturbation theory for the field, and r²SCAN+rVV10 finite displacements for the vibrations, at 0 K", "program": "dft", "known_error": "In our tests against measurements, in r²SCAN, electronic permittivities over 5, in transition metals' compounds, were typically 16% too high (12 crystals)."}, "notes": ["In our tests on crystals that have gaps under 1.5 eV and no Pb or Bi, the electronic permittivity was up to 40% off.", "The indices and the reflectance, at normal incidence, hold well below the gap and above the vibrations, and the polarisability is by Clausius and Mossotti's relation. A single permittivity is a mean over directions, and the single index and the reflectance follow from the mean electronic permittivity. The principal indices are listed lowest first, and the birefringence is their spread.", "Tensors have x along a and y in the plane of a and b, and a Born tensor is that of the atom at its site's listed position, with a row for each direction of the field. An element's sites are numbered in the structure's order.", "The listed frequencies are harmonic, at Γ and transverse, with each degenerate set given once, and a negative one is imaginary. Stability away from Γ wasn't calculated.", "The remaining notes are on the crystal's structure and ground state.", "r²SCAN+rVV10 puts Cu's and Ag's filled d levels too high, so such a compound's gap is typically 0.6 to 1.1 eV too narrow, and can close."], "caution": "Some of these results are doubtful; see the notes after them.", "values": {"static_permittivity": null, "electronic_permittivity": 6.41, "ionic_permittivity": null, "refractive_index": 2.53, "principal_refractive_indices": [2.38, 2.596, 2.612], "birefringence": 0.232, "reflectance_below_the_gap": 0.188, "electronic_polarisability_Å3_per_formula_unit": 30.6, "static_permittivity_tensor": null, "electronic_permittivity_tensor": [[5.67, 0, 0.08], [0, 6.82, 0], [0.08, 0, 6.73]], "born_charges_e": [{"site": "Ag", "mean": 1.14, "tensor": [[0.59, 0.03, 0], [0.1, 1.4, -0.03], [0, 0.08, 1.42]]}, {"site": "Ba", "mean": 2.77, "tensor": [[2.93, 0, -0.06], [0, 2.72, 0], [-0.05, 0, 2.66]]}, {"site": "Si", "mean": 2.79, "tensor": [[3.06, 0, -0.01], [0, 2.67, 0], [-0.02, 0, 2.63]]}, {"site": "Se1", "mean": -1.94, "tensor": [[-1.76, 0, -0.41], [0, -1.61, 0], [-0.3, 0, -2.46]]}, {"site": "Se2", "mean": -1.9, "tensor": [[-1.75, -0.36, -0.05], [-0.27, -2.47, 0.04], [-0.05, -0.02, -1.47]]}, {"site": "S", "mean": -2.09, "tensor": [[-1.92, 0, 0.56], [0, -1.63, 0], [0.46, 0, -2.72]]}], "infrared_active_frequencies_cm-1": [-13, 37, 40, 51, 79, 80, 100, 111, 116, 124, 129, 145, 151, 157, 188, 192, 242, 271, 404, 413, 499], "permittivity_that_each_adds": null, "other_optical_frequencies_cm-1": [], "highest_polar_longitudinal_frequency_cm-1": 521}, "structure": {"cell": {"a": 8.171, "b": 9.932, "c": 6.347, "beta": 129.27}, "sites": [["Ag", "4b", 0, 0.2435, 0], ["Ba", "2a", 0.4861, 0, 0.4889], ["Si", "2a", -0.0059, 0, 0.513], ["Se", "2a", 0.6525, 0, 0.1233], ["Se", "4b", 0.1473, 0.1893, 0.5059], ["S", "2a", 0.0221, 0, 0.8692]], "relaxed_in": "r²SCAN+rVV10", "starting_structure": "a calculated one from the Open Quantum Materials Database"}, "ground_state": {"method": "r²SCAN+rVV10", "program": "dft", "energy_above_hull_meV_per_atom": 11, "magnetic_order": "none"}, "notes_on_the_results": {"notes": ["The least direct gap is only 1.48 eV in r²SCAN+rVV10, whose gaps are usually too narrow, so the electronic permittivity and the figures that grow with it may be too large. In our tests r²SCAN's ε∞ was 7% above measurement in GaAs, but 29% in Cu₂O, whose band edge has d states.", "The static permittivity is too unsure to count as a result. A polar vibration, at 13i cm⁻¹, is too near zero to tell whether the crystal would distort, since for such a vibration a real frequency under 20 cm⁻¹ can't be told from an imaginary one. From the electrons and the real vibrations alone, the static permittivity would be 10.9 along b, and from 9.67 to 11.2 in the plane of a and c, with a mean of 10.6.", "The lowest optical vibration's kinetic energy is 99% Ag, and the highest one's 60% Si and 39% S."]}, "run_times": {"this_property": ["r²SCAN+rVV10 finite-difference Γ-point phonons with their ground state (8 atoms, 5×5×5 k-mesh): 3.0 min on 16 vCPUs (Intel Xeon).", "r²SCAN DFPT permittivity and Born charges with their ground state (8 atoms, 5×5×5 k-mesh, further k-points of its own for the field's response): 36 s on 16 vCPUs (AMD EPYC).", "Together these used 58 vCPU-minutes."]}}